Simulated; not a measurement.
{"formula": "AgBr", "space_group": "Fm-3m", "property": "phonon spectrum", "method": {"name": "harmonic phonons by finite displacements in r²SCAN", "program": "The DFT code for the forces and phonopy 4.13 for the interpolation, with our own scripts for the force constants and sums", "known_error": "In our tests of r²SCAN on insulators without moments, the highest optical frequency at Γ, without any longitudinal shift, was typically 1.3% from the measured one (91 crystals) and the entropy at 298 K 1.2% (62), with nine in ten within about 6 and 4%, but one soft polar mode was 30% too low."}, "notes": ["The force constants are from frozen waves at 11 distinct wavevectors, on a superlattice that is at least 20 Å across.", "The LO–TO splitting is from Born charges and ε∞ found by perturbation theory with r²SCAN.", "The optical frequencies at Γ are without the shift of the longitudinal modes.", "The sums over the modes are given whether or not the crystal survives to each temperature, and leave out anharmonicity and thermal expansion.", "An instability between the calculated wavevectors could be missed, as could a weak one to a uniform strain.", "The Debye temperature is that of a Debye spectrum with the same mean frequency, and can lie far from the usual one, which rests on the sound waves.", "The dispersion's lines are in the reciprocal axes of the conventional cell, and run from Γ up to the wave that doubles the primitive cell. A point with * is interpolated, which is least sure for the lowest branches, and can make a real mode imaginary. At ζ = 0 the longitudinal modes have their shift for that direction.", "The remaining notes are on the crystal's structure and ground state.", "r²SCAN puts Cu's and Ag's filled d levels too high, so such a compound's gap is typically 1 to 2 eV too narrow, and can close."], "structure": {"cell": {"a": 5.786}, "sites": [["Ag", "4a", 0, 0, 0], ["Br", "4b", 0.5, 0.5, 0.5]], "relaxed_in": "r²SCAN", "starting_structure": "a measured one from the Crystallography Open Database"}, "values": {"has_imaginary_modes": false, "highest_frequency_cm-1": 130, "optical_frequencies_at_gamma_cm-1": [82, 82, 82], "highest_longitudinal_frequency_at_gamma_cm-1": 127, "frequencies_at_zone_boundary_cm-1": {"X": [30, 30, 45, 106, 106, 129], "L": [44, 44, 62, 62, 93, 130]}, "dispersion_cm-1": {"(ζ, 0, 0)": {"ζ = 0": [0, 0, 0, 82, 82, 127], "ζ = 1/4*": [14, 14, 45, 86, 86, 120], "ζ = 1/2": [24, 24, 75, 95, 95, 109], "ζ = 3/4*": [29, 29, 62, 103, 103, 121], "ζ = 1": [30, 30, 45, 106, 106, 129]}, "(ζ, ζ, 0)": {"ζ = 0": [0, 0, 0, 82, 82, 127], "ζ = 1/4": [20, 29, 56, 72, 90, 125], "ζ = 1/2": [34, 46, 62, 83, 108, 118], "ζ = 3/4": [40, 43, 62, 91, 114, 123], "ζ = 1": [30, 30, 45, 106, 106, 129]}, "(ζ, ζ, ζ)": {"ζ = 0": [0, 0, 0, 82, 82, 127], "ζ = 1/8*": [17, 17, 35, 80, 80, 128], "ζ = 1/4*": [32, 32, 65, 75, 75, 130], "ζ = 3/8*": [41, 41, 66, 66, 86, 130], "ζ = 1/2": [44, 44, 62, 62, 93, 130]}}, "density_of_states": {"bin_width_cm-1": 10, "percent_of_modes": [0, 1, 4, 11, 14, 7, 10, 9, 11, 7, 6, 5, 14]}, "mean_frequency_cm-1": 75, "mean_frequency_by_element_cm-1": {"Ag": 63, "Br": 87}, "debye_temperature_of_the_mean_frequency_K": 144, "widest_gap_cm-1": 0, "zero_point_energy_meV_per_atom": 13.9, "vibrational_free_energy_meV_per_atom": {"50 K": 11, "100 K": 1, "200 K": -37, "298 K": -86, "600 K": -282, "1000 K": -603}, "vibrational_entropy_J_per_K_mol_atoms": {"50 K": 13.1, "100 K": 27.0, "200 K": 43.3, "298 K": 53.1, "600 K": 70.4, "1000 K": 83.1}, "isochoric_heat_capacity_J_per_K_mol_atoms": {"50 K": 17.0, "100 K": 22.4, "200 K": 24.3, "298 K": 24.6, "600 K": 24.9, "1000 K": 24.9}, "isochoric_specific_heat_at_298_K_J_per_g_K": 0.262, "mean_on_site_force_constant_N_per_m": {"Ag": 29, "Br": 41}, "rms_displacement_along_one_axis_at_298_K_Å": {"Ag": 0.177, "Br": 0.163}, "rms_displacement_along_one_axis_at_0_K_Å": {"Ag": 0.055, "Br": 0.055}}, "measured": ["The measured heat capacity is 26.2 J/(K·mol of atoms), at 298 K, from a thermochemical table (quoted by the CRC Handbook of Chemistry and Physics, 2000).", "The measured standard entropy is 53.55 J/(K·mol of atoms), at 298 K, from a thermochemical table (quoted by the CRC Handbook of Chemistry and Physics, 2000).", "The measured highest zone-centre phonon that isn't an LO mode is 85 cm⁻¹, at 25 K, from reflection spectra, on a bulk crystal (Strimer and co-authors).", "A measured heat capacity is at constant pressure, and so tends to lie above one at constant volume. It also includes any share of the spins and of the conduction electrons.", "A measured entropy includes any share of the spins and of the conduction electrons, and what expansion adds, which a value at a fixed volume leaves out.", "A measured frequency includes anharmonicity, which a harmonic one leaves out, and a mode that the measurement doesn't see can lie higher.", "Measured: Debye temperature 140 K (calorimetric).", "Measured: Debye temperature 144 K.", "Measured: Debye temperature 144 K (298 K, calorimetric, fitted to room-temperature data).", "Measured: heat capacity 52.38 J/(mol K) (298 K).", "Measured: heat capacity 52.4 J/(mol K), or 26.2 J/(K·mol of atoms) (298.15 K, evaluated compilation).", "Measured: heat capacity 52.4 J/(mol K) (298.15 K, evaluated compilation).", "Measured: highest zone-centre phonon 79 cm⁻¹ (290 K, far-infrared reflection).", "Measured: standard entropy 107.1 J/(mol K) (298.15 K, evaluated compilation).", "Measured: standard entropy 107 J/(mol K) (cubic, 298 K).", "Measured: standard entropy 107.1 J/(mol K), or 53.55 J/(K·mol of atoms) (bromargyrite, 298 K).", "Measured: zone-centre LO phonon 139 cm⁻¹.", "Measured: zone-centre LO phonon 17.3 meV."], "ground_state": {"method": "r²SCAN", "program": "dft", "energy_above_hull_meV_per_atom": 0, "magnetic_order": "none"}, "notes_on_the_results": {"notes": ["The zone's boundary is listed only where a wave doubles the cell. The softest mode there has 75% of its kinetic energy on Ag and 25% on Br, and moves the atoms mostly across the wavevector. Ag moves furthest.", "The spectrum has no gap wider than 6 cm⁻¹."]}, "run_times": {"this_property": ["r²SCAN single point, 9 runs: from 6 s (2 atoms, 8×8×8 k-mesh) to 27 s (8 atoms, 128 k-points) on 4 vCPUs (AMD EPYC), summing to 2.5 min.", "r²SCAN single point, 8 runs (16 atoms, 64 k-points): 14 to 20 s each on 16 vCPUs (AMD EPYC), summing to 2.2 min.", "r²SCAN DFPT permittivity and Born charges with their ground state (2 atoms, 6×6×6 k-mesh, further k-points of its own for the field's response): 9 s on 4 vCPUs (AMD EPYC).", "phonopy, phonon spectrum and thermal properties from given force constants (2 atoms): 2 s on 4 vCPUs (AMD EPYC).", "phonopy, phonon density of states from given force constants (2 atoms): 3 s on 4 vCPUs (AMD EPYC).", "phonopy, phonon dispersion from given force constants (2 atoms): 2 s on 4 vCPUs (AMD EPYC).", "Together these used 47 vCPU-minutes."]}}